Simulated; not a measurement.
{"formula": "Rb2KReO4", "space_group": "I-4", "property": "refractive index and optical absorption", "method": {"name": "r²SCAN by independent particles, moved to HSE06's gap, without excitons, local fields, phonons or spin–orbit coupling", "program": "dft", "known_error": "In our tests on 54 crystals with direct gaps over 1.2 eV, it missed the refractive index measured below the gap by 3% on average, while Abbe numbers were about a quarter too high, and absorption near the edge was often only half the measured."}, "notes": ["If p, d or f levels of Re form a band edge, spin–orbit coupling mixes them, which can brighten a weak or forbidden transition, though not one that parity forbids.", "The onsets share the error of HSE06's gap. In our tests on 25 oxides of early transition metals to which it gave 2 to 4 eV, HSE06 missed the measured gap, mostly an edge of absorption, by 0.4 eV on average, and was usually too wide.", "Coordinates of k are in the reciprocal axes of the conventional cell.", "The remaining notes are on the crystal's structure and ground state.", "The gap in r²SCAN is typically 20 to 30% too narrow, by our tests."], "values": {"refractive_index_at_long_wavelengths": 1.84, "electronic_permittivity": 3.37, "refractive_index_at_589_nm": 1.89, "refractive_index_at_589_nm_by_polarisation": {"across c": 1.92, "along c": 1.82}, "birefringence_at_long_wavelengths": 0.098, "birefringence_at_589_nm": 0.102, "abbe_number": 20, "onset_of_direct_absorption_at_1_per_μm_eV": 3.36, "onset_above_band_gap_eV": 0.12, "onset_of_direct_absorption_at_10_per_μm_eV": 3.61, "direct_absorption_at_589_nm_per_μm": 0, "efficiency_of_an_ideal_solar_cell_0.5_μm_thick_by_direct_absorption_percent": 1.7}, "structure": {"cell": {"a": 6.422, "c": 7.787}, "sites": [["Rb", "2a", 0, 0, 0], ["Rb", "2c", 0, 0.5, 0.25], ["K", "2b", 0, 0, 0.5], ["Re", "2d", 0, 0.5, 0.75], ["O", "8g", 0.182, 0.2948, 0.6923]], "relaxed_in": "r²SCAN", "starting_structure": "a calculated one from the Alexandria database"}, "ground_state": {"method": "r²SCAN", "program": "dft", "energy_above_hull_meV_per_atom": 10, "magnetic_order": "none"}, "notes_on_the_results": {"notes": ["Every transition is moved up by 0.98 eV, which makes the least direct gap 3.35 eV, as in HSE06. The band gap in HSE06 is 3.24 eV, and without phonons nothing is absorbed between the two.", "The transition across r²SCAN's least direct gap, at the zone-boundary point k = (0.5, 0, 0.5), is weak: its Kane energy 2|p|²/m is 0.05 eV, as a mean over polarisations (0.07 across c and 0.02 along c). The first transition at that point whose mean Kane energy is 1 eV or more lies 1.88 eV higher.", "The polarisations' onsets lie close together: their spread, from where one reaches 1 per μm to where all do, is 0.04 eV.", "Up to 10 eV, the mean ε₂, smoothed by 0.1 eV, has 6 peaks, of which the lowest in energy and the most prominent are 0.88 at 3.6 eV, 3.9 at 6.0 eV, 9.9 at 6.8 eV and 3.1 at 8.6 eV."]}, "run_times": {"this_property": ["HSE06 single point with band energies (8 atoms, 4×4×4 k-mesh, bands at 3 k-points): 23 s on 16 vCPUs (AMD EPYC).", "r²SCAN single point with independent-particle optics (8 atoms, 108 k-points, 70 bands, k·p interpolation between the k-points): 23 s on 4 vCPUs (AMD EPYC).", "r²SCAN single point with independent-particle optics (8 atoms, 108 k-points, 1 k-point for the optics, 19 empty bands): 8 s on 4 vCPUs (AMD EPYC).", "Together these used 8.2 vCPU-minutes."]}}